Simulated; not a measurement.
{"formula": "YGaAl4", "space_group": "Immm", "property": "plasma frequency and Fermi velocity", "method": {"name": "r²SCAN", "program": "The DFT code and BoltzTraP2 26.3.1", "known_error": "In our tests on 28 metals, its plasma frequencies missed the measured ones by 13% in the median and were mostly too high, most of all in the magnets Fe and FeSn, at 1.7 and 2.6 times the measured."}, "notes": ["BoltzTraP2 interpolated the bands from 2158 irreducible k-points. The sums over the Fermi surface are at 300 K, without spin–orbit coupling. The plasma frequency is Drude's, unscreened. All electrons are taken to have one mean free path λ, which isn't calculated. Correlations that make electrons heavier are left out."], "values": {"plasma_frequency_eV": 6.07, "rms_fermi_velocity_1e5_m_per_s": 8.61, "resistivity_times_mean_free_path_1e-16_ohm_m2": 12.2, "lowest_plasma_frequency_eV": 5.55, "highest_plasma_frequency_eV": 6.4, "resistivity_times_mean_free_path_along_best_axis_1e-16_ohm_m2": 11.1, "resistivity_times_mean_free_path_along_worst_axis_1e-16_ohm_m2": 13.7}, "structure": {"cell": {"a": 4.467, "b": 5.974, "c": 8.506}, "sites": [["Y", "2a", 0, 0, 0], ["Ga", "2d", 0.5, 0, 0.5], ["Al", "8l", 0, 0.235, 0.3348]], "relaxed_in": "r²SCAN", "starting_structure": "a calculated one from the Alexandria database"}, "ground_state": {"method": "r²SCAN", "program": "dft", "energy_above_hull_meV_per_atom": 137, "magnetic_order": "none"}, "notes_on_the_results": {"notes": ["The plasma frequency is 6.40 eV along c, 6.22 along a and 5.55 along b, with a root mean square of 6.07. On their own k-mesh, these sums have 0.36 states per eV and atom at the Fermi level.", "The resistivity times λ is 11.1 × 10⁻¹⁶ Ω m² along c, 12.1 along a and 13.7 along b, with a harmonic mean of 12.2."]}, "run_times": {"this_property": ["r²SCAN single point with band energies (6 atoms, 576 k-points, bands at 136 k-points): 12 s on 4 vCPUs (AMD EPYC).", "r²SCAN single point with band energies, 6 runs (6 atoms, 576 k-points): from 6 s (bands at 320 k-points) to 14 s (bands at 2,158 k-points) on 16 vCPUs (AMD EPYC), summing to 49 s.", "BoltzTraP2, band interpolation and Boltzmann transport, 4 runs (6 atoms, 6 bands): from 10 s (136 irreducible k-points) to 35 s (2,158 irreducible k-points) on 4 vCPUs (AMD EPYC), summing to 70 s.", "Together these used 19 vCPU-minutes."]}}